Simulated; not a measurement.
{"formula": "PaOCl2", "space_group": "Pbam", "property": "a calculation that gave no result", "of": {"calculation": "the dielectric response"}, "method": {"name": "the dielectric response, for the crystal as relaxed in r²SCAN", "program": "dft"}, "notes": ["Perturbation theory here doesn't take r²SCAN with spin. So this calculation moves atoms for the vibrations and the Born charges, and takes the electronic permittivity from HSE06, or failing that from PBEsol. It also repeats the whole in PBEsol, for comparison.", "The remaining notes are on the crystal's structure and ground state.", "Few compounds of Pa have been made, so a missing competing phase is likelier than usual.", "A partly filled 5f shell has several states in r²SCAN, and a calculation can end in one that is up to 0.1 eV per atom above the lowest, with another gap and another ranking of the magnetic orders.", "r²SCAN puts the filled 5f levels of protactinium too high and the empty ones too low, so the real gap may be much wider than r²SCAN's, as it was by 1.5 to 2 eV in our tests of three dioxides.", "With spin–orbit coupling a gap in r²SCAN is usually too narrow, so it needn't be nearer the real one than the gap without.", "r²SCAN can choose the wrong magnetic order, or give one to a crystal that really has none."], "caution": "The crystal's structure or ground state is in some doubt; see the notes after the results.", "structure": {"cell": {"a": 15.507, "b": 18.087, "c": 4.01}, "sites": [["Pa", "4g", 0.1672, 0.2521, 0], ["Pa", "4g", 0.2166, 0.0285, 0], ["Pa", "4h", 0.1564, 0.6658, 0.5], ["O", "4g", 0.2379, 0.6509, 0], ["O", "4h", 0.2216, 0.2397, 0.5], ["O", "4h", 0.2281, 0.5581, 0.5], ["Cl", "4g", 0.0649, 0.5852, 0], ["Cl", "4g", 0.0737, 0.119, 0], ["Cl", "4g", 0.1355, 0.783, 0], ["Cl", "4g", 0.1754, 0.4054, 0], ["Cl", "4h", 0.0359, 0.2817, 0.5], ["Cl", "4h", 0.1208, 0.9568, 0.5]], "relaxed_in": "r²SCAN", "starting_structure": "a calculated one from the Materials Project"}, "ground_state": {"method": "r²SCAN", "program": "dft", "energy_above_hull_meV_per_atom": 0, "magnetic_order": "antiferromagnetic"}, "notes_on_the_results": {"notes": ["The electrons did not reach self-consistency.", "The remaining notes are on the crystal's structure and ground state.", "The ground state's moments on protactinium are the spins alone, without the orbital moments that spin–orbit coupling brings. The real moments on protactinium, and their order, may be quite different, or they may vanish.", "The ground state's band edges weren't searched for again with spin–orbit coupling, so its gap with that may be too wide."]}, "run_times": {"this_calculation": ["r²SCAN finite-difference Γ-point phonons with their ground state, with its SCF unconverged (48 atoms, 40 k-points, spin-polarised): 36 min on 16 vCPUs (Intel Xeon).", "r²SCAN single point with Berry-phase polarisation, with its SCF unconverged, 14 runs (48 atoms, 54 k-points, spin-polarised): 17 to 51 min each on 16 vCPUs, summing to 8.6 h.", "Together these used 147 vCPU-hours."]}}